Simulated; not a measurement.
{"formula": "GaSb", "space_group": "F-43m", "property": "Seebeck coefficient against doping and temperature", "of": {"carriers": "electrons"}, "method": {"name": "Boltzmann equation at a constant relaxation time, on r²SCAN's bands with spin–orbit coupling and without rVV10", "program": "The DFT code and BoltzTraP2 26.3.1", "known_error": "In our tests on 18 doped crystals with gaps under 1 eV in r²SCAN, it missed 76 measured coefficients by 24 μV/K in the median, and nine in ten by under 100."}, "notes": ["BoltzTraP2 interpolated the bands from 142 k-points that symmetry leaves distinct, and misses further points near the edges by about 1 meV.", "The undoped values hang on the gap, and the coefficient above all on the assumption that electrons and holes have the same relaxation time. At 300 K they hold only for a perfect crystal, since a real one's defects can outnumber so few carriers.", "Each mass is that of one parabolic band with as many electrons and the same conductivity or Seebeck coefficient. Those are of the electrons alone, and count the undoped crystal's own among them.", "While one sign of carrier conducts, the coefficient depends on how the relaxation time changes with energy, and not on its length. The second set of values has scattering in proportion to the density of states, which in doped crystals missed measurements by more, nearly always falling short, and sometimes had the wrong sign.", "Doping only moves the Fermi level in the static crystal's bands, which is crude at 10²¹ per cm³. Phonon drag and polarons are left out, and whether the crystal can be so doped or so heated isn't calculated.", "The remaining notes are on the crystal's structure and ground state.", "Without spin–orbit coupling, a narrow gap in r²SCAN+rVV10 of a compound of Sb, Te, Hg or Tl can be too wide as well as too narrow.", "With spin–orbit coupling a gap in r²SCAN+rVV10 is usually too narrow, so it needn't be nearer the real one than the gap without."], "caution": "Some of these results are doubtful; see the notes after them.", "values": {"net_doping_per_cm3": [1e+18, 1e+19, 1e+20, 1e+21], "seebeck_coefficient_microvolt_per_K": {"300 K": [-143, -164, -78, null], "600 K": [-361, -266, -140, null], "900 K": [-255, -328, -192, null]}, "seebeck_coefficient_with_scattering_by_density_of_states_microvolt_per_K": {"300 K": [-30, 70, -28, null], "600 K": [-151, -12, 10, null], "900 K": [-171, -87, 8, null]}, "conductivity_over_relaxation_time_1e18_per_ohm_m_s": {"300 K": [0.59, 2.9, 20, null], "600 K": [0.34, 2.5, 20, null], "900 K": [0.8, 2.3, 18, null]}, "undoped_seebeck_coefficient_microvolt_per_K": {"300 K": -399, "600 K": -248, "900 K": -203}, "undoped_seebeck_coefficient_with_scattering_by_density_of_states_microvolt_per_K": {"300 K": -471, "600 K": -251, "900 K": -182}, "undoped_conductivity_over_relaxation_time_1e18_per_ohm_m_s": {"300 K": 0.0025, "600 K": 0.12, "900 K": 0.72}, "undoped_carriers_of_each_sign_per_cm3": {"300 K": 2400000000000000.0, "600 K": 2.7e+17, "900 K": 2.4e+18}, "fermi_level_above_the_conduction_band_bottom_eV": {"300 K": [0.09, 0.18, 0.3, null], "600 K": [-0.01, 0.12, 0.28, null], "900 K": [-0.06, 0.04, 0.25, null]}, "conductivity_mass_in_electron_masses": {"300 K": [0.048, 0.099, 0.14, null], "600 K": [0.089, 0.11, 0.14, null], "900 K": [0.13, 0.13, 0.15, null]}, "seebeck_mass_in_electron_masses": {"300 K": [0.057, 0.32, 0.59, null], "600 K": [0.22, 0.39, 0.6, null], "900 K": [0.46, 0.5, 0.64, null]}, "highest_power_factor_over_relaxation_time_1e10_W_per_m_K2_s": {"300 K": 13, "600 K": 41, "900 K": 91}, "doping_at_that_power_factor_per_cm3": {"300 K": 6e+19, "600 K": 5e+20, "900 K": 6e+20}, "seebeck_coefficient_at_that_power_factor_microvolt_per_K": {"300 K": -103, "600 K": -71, "900 K": -102}, "with_a_coefficient_of_at_least_100_microvolt_per_K": {"highest_power_factor_over_relaxation_time_1e10_W_per_m_K2_s": {"600 K": 39}, "doping_at_that_power_factor_per_cm3": {"600 K": 2e+20}, "seebeck_coefficient_at_that_power_factor_microvolt_per_K": {"600 K": -115}}, "gap_of_these_bands_eV": 0.3}, "structure": {"cell": {"a": 6.104}, "sites": [["Ga", "4a", 0, 0, 0], ["Sb", "4c", 0.25, 0.25, 0.25]], "relaxed_in": "r²SCAN+rVV10", "starting_structure": "a calculated one from the Materials Project"}, "ground_state": {"method": "r²SCAN+rVV10", "program": "dft", "energy_above_hull_meV_per_atom": 0, "magnetic_order": "none"}, "notes_on_the_results": {"notes": ["The undoped crystal's own electrons and holes change the coefficient by 10 μV/K or more up to 10¹⁸ per cm³ at 600 K and up to 10¹⁹ at 900 K, and the second set's often at heavier doping and lower temperature too. Those values hang on the gap, and on giving electrons and holes the same relaxation time. r²SCAN usually makes a gap too narrow. HSE06 gives these bands a gap of 0.66 eV.", "The bands have a gap of 0.30 eV, against a gap of 0.52 eV without spin–orbit coupling.", "Within 0.3 eV of their bottom, the conduction bands have minima at Γ (one valley) and at L (4 valleys, 0.19 eV higher). Valleys with a barrier of under 15 meV between them count as one.", "A null Seebeck coefficient at one doping is where the Fermi level would lie over 0.5 eV beyond the gap, which wasn't calculated.", "The highest power factor is sought among the dopings of 10¹⁷ to 10²¹ per cm³ that give the coefficient the carriers' own sign, and leave the Fermi level within 0.5 eV of the gap. At 600 and 900 K it is still rising at one of those limits. At 600 K its coefficient is under 100 μV/K in size, so the carriers' own conduction of heat would leave a poor thermoelectric."]}, "run_times": {"this_property": ["r²SCAN single point, 2 runs (2 atoms): 2 s (6×6×6 k-mesh) and 2 s (9×9×9 k-mesh) on 4 vCPUs (Intel Xeon).", "r²SCAN single point with band energies, 2 runs (2 atoms, 7×7×7 k-mesh): 2 s (bands at 9 k-points) and 3 s (bands at 83 k-points) on 4 vCPUs (Intel Xeon).", "r²SCAN+SOC single point with band energies, 4 runs (2 atoms, 7×7×7 k-mesh): from 7 s (bands at 20 k-points) to 18 s (bands at 76 k-points) on 4 vCPUs, summing to 50 s.", "BoltzTraP2, band interpolation and Boltzmann transport (2 atoms, 10 bands, 142 irreducible k-points): 15 s on 4 vCPUs (AMD EPYC).", "BoltzTraP2, band interpolation and search for valleys (2 atoms, 10 bands, 142 irreducible k-points): 19 s on 4 vCPUs (AMD EPYC).", "Together these used 6.2 vCPU-minutes."]}}